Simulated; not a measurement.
{"title": "In(CH₃)₂* + H* → InCH₃* + CH₄(g), at two bonded surface atoms (Ga–H and N–In(CH₃)₂) on GaN(10-10)", "sort": "elimination from an adsorbed fragment", "process": "epitaxy on GaN from the vapour, or its doping, pretreatment or contamination", "equation": "In(CH₃)₂* + H* → InCH₃* + CH₄(g)", "surface": "GaN(10-10): the unreconstructed m-plane. It is clean but for the reacting site. The site is two bonded surface atoms (Ga and N), of which the first bears H and the second In(CH₃)₂. In the equation, * marks a group on the surface.", "series": [{"series": "elimination from an adsorbed fragment, as the reaction changes (crystal: GaN; face: (10-10); cover of the other sites: none; site: two bonded surface atoms; group's atom: the anion)", "what_changes": "the reaction", "here": "In(CH₃)₂* + H* → InCH₃* + CH₄(g), at two bonded surface atoms (Ga–H and N–In(CH₃)₂)"}, {"series": "elimination from an adsorbed fragment, as the crystal changes (reaction: In(CH₃)₂* + H* → InCH₃* + CH₄(g); face: (10-10); cover of the other sites: none; site: two bonded surface atoms; group's atom: the anion)", "what_changes": "the crystal", "here": "GaN, at two bonded surface atoms (Ga–H and N–In(CH₃)₂)"}], "method": {"slab": "The slab has 6 atomic layers, and was built at the bulk's r²SCAN+rVV10 lattice constants. Its lowest two layers are held, as is the underside's ending of H. The top's reconstruction and cover were chosen, and weren't tested against others. For this record DFT relaxed all but the 48 held atoms of the slab's 122 (Ga₄₈InC₂H₂₃N₄₈), in a periodic cell of 12.71 by 10.35 Å at 90° (1.32 nm²) that is 25 Å high.", "dft": "Plane-wave PAW DFT in our DFT code, with a cutoff of 510 eV (around which the plane waves fade out), a 2×2 mesh of k-points shifted from Γ by 0.5 and 0.5 of a step, Gaussian smearing of 0.02 eV and a dipole correction. Each gas is one molecule in a box, at the same cutoff. Structures were converged on r²SCAN+rVV10's own forces, to 0.03 eV/Å unless a doubt says otherwise, by our optimiser, in which a learned potential only chooses the next point. Each energy is then a single point with a search for lower electronic states, magnetic ones included. The values in HSE06-D3(BJ), rev-vdW-DF2 and RPBE are such single points on r²SCAN+rVV10's structures, and not those methods' own minima or saddles. RPBE has no dispersion term, so can put a state that dispersion binds, as it does a large adsorbed molecule, far too high.", "search": "Paths were searched with the potential PET-MAD (PET-MAD-S 1.6, learned from r²SCAN without spin), with D3(BJ) added. From 2 choices of reacting atoms it relaxed 112 poses with the bonds half made, tried to climb from 16 of them to saddles, and drove the bonds from 26 other starts, and found 9 paths, repeats included. One of the lowest paths was then tried in DFT. Each saddle has a negative curvature in DFT, and was followed down on both sides. A lower path, or another reaction altogether, may exist.", "zero_point_terms": "They are harmonic, from the vibrations of 15 atoms at and around the reacting bonds, with all the others held. Each is for r²SCAN+rVV10's own states, and needn't suit a method whose value is between others."}, "known_errors": ["This sort of step hasn't been checked against measurements. Where 17 of our saddles' energies from the gas were set against experiments, mostly for small molecules on silicon and metals, r²SCAN+rVV10 was off by 0.38 eV on average (70% of their mean size), and too low in 16. On the same structures the error was 0.30 eV (55%) in rev-vdW-DF2, 0.28 eV (51%) in RPBE.", "In 94 random steps of this kind, a second search with two to four times the tries found a path more than 0.1 eV lower, or one with no barrier, in 6, where barriers averaged 1.0 eV. Six slower ones hadn't ended, and neither search can find a mechanism that wasn't among its routes.", "On our structures, mostly of non-metals, VASP's single points repeated 133 of r²SCAN+rVV10's barriers to 0.008 eV on average (1% of their mean size), and 159 reaction energies to 0.012 eV (1%). A finer k-mesh moved such values by under 0.01 eV on average (under 1%), and by 0.17 eV at most.", "Energies are electronic ones, extrapolated to no smearing, with no zero-point, thermal or entropy terms and no spin–orbit coupling. They hold for this slab and coverage, and the slab's size wasn't varied for this case."], "doubts": ["Some of these results are doubtful; see the notes after them."], "reacting_bonds": {"site_and_mechanism": "the group's CH₃ leaves with the other site's H", "bonds_to_form": ["C115–H113"], "bonds_to_break": ["In114–C115", "Ga2–H113"]}, "outcome": "One saddle was found on the path.", "values": [{"quantity": "barrier", "definition": "The energy of the saddle less that of the surface before the step.", "eV": {"r²SCAN+rVV10": 2.42, "HSE06-D3(BJ)": 2.56, "rev-vdW-DF2": 2.15, "RPBE": 2.08}, "agreement": "The slab's 3 methods with dispersion span 0.41 eV, or 17% of r²SCAN+rVV10's value.", "zero_point_term_to_add_eV": {"r²SCAN+rVV10": -0.07}}, {"quantity": "reverse barrier", "definition": "The energy of the saddle less that of the path's end.", "eV": {"r²SCAN+rVV10": 2.15, "HSE06-D3(BJ)": 2.3, "rev-vdW-DF2": 2.04, "RPBE": 2.12}, "agreement": "The slab's 3 methods with dispersion span 0.26 eV, or 12% of r²SCAN+rVV10's value.", "zero_point_term_to_add_eV": {"r²SCAN+rVV10": -0.15}}, {"quantity": "reaction energy", "definition": "The energy of the products apart less that of the surface before the step. It's negative where the step releases energy. The surface after was relaxed from this path's end, and may not be in its lowest form.", "eV": {"r²SCAN+rVV10": 0.56, "HSE06-D3(BJ)": 0.57, "rev-vdW-DF2": 0.32, "RPBE": -0.18}, "agreement": "The slab's 3 methods with dispersion agree on the sign, and span 0.25 eV, or 45% of r²SCAN+rVV10's value. RPBE, without dispersion, has the opposite sign to r²SCAN+rVV10.", "zero_point_term_to_add_eV": {"r²SCAN+rVV10": 0.04}}, {"quantity": "reaction energy to the lowest product found", "definition": "The same equation's energy, to the lowest product of a separate search over sites and conformers, which a learned potential proposed and DFT relaxed. No path to that product was calculated. This case's series take this value. Its route or site, before it relaxed: the group's CH₃ leaves with the other site's H. In it Ga2 is bonded to N6, N23 and N22; In114 is bonded to C115, N6 and Ga10.", "eV": {"r²SCAN+rVV10": 0.0, "HSE06-D3(BJ)": 0.0, "rev-vdW-DF2": -0.23, "RPBE": -0.75}, "agreement": "The slab's 3 methods with dispersion span 0.23 eV."}, {"quantity": "reaction energy before anything leaves", "definition": "The energy of the path's end less that of the surface before the step.", "eV": {"r²SCAN+rVV10": 0.27, "HSE06-D3(BJ)": 0.26, "rev-vdW-DF2": 0.11, "RPBE": -0.04}, "agreement": "The slab's 3 methods with dispersion agree on the sign, and span 0.16 eV, or 59% of r²SCAN+rVV10's value. RPBE, without dispersion, has the opposite sign to r²SCAN+rVV10.", "zero_point_term_to_add_eV": {"r²SCAN+rVV10": 0.08}}, {"quantity": "desorption energy of what leaves", "definition": "The energy of the products apart less that of the path's end. It includes the surface's relaxation afterwards, and no barrier to it was searched for.", "eV": {"r²SCAN+rVV10": 0.29, "HSE06-D3(BJ)": 0.31, "rev-vdW-DF2": 0.21, "RPBE": -0.14}, "agreement": "The slab's 3 methods with dispersion agree on the sign, and span 0.10 eV, or 34% of r²SCAN+rVV10's value. RPBE, without dispersion, has the opposite sign to r²SCAN+rVV10.", "zero_point_term_to_add_eV": {"r²SCAN+rVV10": -0.04}}], "rate_constants": {"about": "log₁₀ of rates in s⁻¹ over one saddle at one site, by harmonic transition-state theory. Each takes its method's energies, and r²SCAN+rVV10's quantum vibrations of the atoms that the zero-point terms cover, with those under 50 cm⁻¹ raised to that. The spread is that of the methods with dispersion. It isn't the whole error, since tunnelling, other paths, anharmonic motion and the other atoms' entropy are left out. None is given where a barrier is too low for the theory, or from a molecule that the method binds by under 3kT. They haven't been checked against measurements, and aren't rates of growth or etching.", "tables": [{"of": "From the surface before the step over the saddle.", "rates": [{"celsius": 700, "log10_per_second": {"r²SCAN+rVV10": 1.1, "HSE06-D3(BJ)": 0.4, "rev-vdW-DF2": 2.5, "RPBE": 2.9}, "spread_in_decades": 2.1}, {"celsius": 900, "log10_per_second": {"r²SCAN+rVV10": 3.2, "HSE06-D3(BJ)": 2.6, "rev-vdW-DF2": 4.4, "RPBE": 4.7}, "spread_in_decades": 1.8}, {"celsius": 1100, "log10_per_second": {"r²SCAN+rVV10": 4.8, "HSE06-D3(BJ)": 4.2, "rev-vdW-DF2": 5.8, "RPBE": 6.0}, "spread_in_decades": 1.6}]}, {"of": "Backwards from the path's end over the saddle. The molecule can desorb instead, so this doesn't rank gases by how readily they react.", "rates": [{"celsius": 700, "log10_per_second": {"r²SCAN+rVV10": null, "HSE06-D3(BJ)": 0.0, "rev-vdW-DF2": null, "RPBE": null}}]}]}, "states": {"about": "All of these are r²SCAN+rVV10's, unless a key names another method. An atom's number is its place in the cell, and a bonded neighbour is any atom within about 1.3 times the sum of the covalent radii, which at a saddle can be a mere contact. Energies count from the surface before the step, with any arriving gas far away. An imaginary wavenumber is from DFT's curvature along a direction that the optimiser's model gave, so its size is a lower limit. Stiff vibrations are the harmonic ones above 1300 cm⁻¹, of the atoms around the reacting bonds alone. A slab's gap and edges are those of the whole thin slab at its k-points, surface states and underside included, so they aren't the material's own. Those points omit Γ, so they can overstate even the slab's gap, and serve only to compare states. Where a molecule has no bound empty level, its LUMO is a state of its box. The dipole is the whole cell's, and is positive where its positive end is on top.", "in_order": [{"state": "the surface before the step", "is": "a minimum", "energy_eV": 0.0, "lengths_Å": {"C115–H113": 2.85, "In114–C115": 2.16, "Ga2–H113": 1.55}, "bonded_neighbours_Å": {"Ga2": "H113 1.55, N6 1.95, N23 1.97, N22 2.00", "H113": "Ga2 1.55", "In114": "C115 2.16, C119 2.17, N6 2.30, N5 2.37", "C115": "H117 1.09, H118 1.09, H116 1.09, In114 2.16"}, "bader_charges_e": {"Ga2": 1.5, "H113": -0.39, "In114": 1.37, "C115": -0.37}, "gap_eV": {"r²SCAN+rVV10": 2.62, "HSE06-D3(BJ)": 3.46}, "band_edges_from_the_vacuum_eV": {"r²SCAN+rVV10": {"highest_filled": -5.59, "lowest_empty": -2.97}, "HSE06-D3(BJ)": {"highest_filled": -6.05, "lowest_empty": -2.59}}, "dipole_e_Å": 0.3}, {"state": "the path's start", "is": "a minimum", "energy_eV": 0.0, "lengths_Å": {"C115–H113": 2.86, "In114–C115": 2.16, "Ga2–H113": 1.55}}, {"state": "the saddle", "is": "a saddle", "energy_eV": 2.42, "lengths_Å": {"C115–H113": 1.35, "In114–C115": 2.46, "Ga2–H113": 1.96}, "angles_deg": {"In114–C115–H113": 64, "Ga2–H113–C115": 167}, "imaginary_wavenumber_per_cm": 1131, "bonded_neighbours_Å": {"Ga2": "H113 1.96, N23 2.04, N6 2.12, N22 2.13", "H113": "C115 1.35, Ga2 1.96", "In114": "C119 2.15, C115 2.46, N6 2.16, N5 2.30", "C115": "H117 1.09, H116 1.09, H118 1.10, H113 1.35, In114 2.46"}, "bader_charges_e": {"Ga2": 0.85, "H113": 0.05, "In114": 1.45, "C115": -0.35}, "gap_eV": {"r²SCAN+rVV10": 1.13, "HSE06-D3(BJ)": 1.63}, "dipole_e_Å": 0.54}, {"state": "the path's end", "is": "a minimum", "energy_eV": 0.27, "lengths_Å": {"C115–H113": 1.09, "In114–C115": 4.26, "Ga2–H113": 4.16}, "bonded_neighbours_Å": {"Ga2": "N23 1.94, N22 1.94, N6 1.95", "H113": "C115 1.09", "In114": "C119 2.17, N6 2.28", "C115": "H117 1.09, H116 1.09, H118 1.09, H113 1.09"}, "bader_charges_e": {"Ga2": 1.32, "H113": 0.0, "In114": 0.74, "C115": -0.04}, "gap_eV": {"r²SCAN+rVV10": 2.14, "HSE06-D3(BJ)": 2.76}, "dipole_e_Å": 0.43, "other_bonds_since_the_reactants": "N5–In114 parted"}, {"state": "the surface after the step", "is": "a minimum", "stiff_vibrations_per_cm": [1434, 1444, 3019, 3110, 3137], "bonded_neighbours_Å": {"Ga2": "N23 1.94, N22 1.94, N6 1.95", "In114": "C119 2.16, N6 2.29"}, "bader_charges_e": {"Ga2": 1.32, "In114": 0.74}, "gap_eV": {"r²SCAN+rVV10": 2.11, "HSE06-D3(BJ)": 2.73}, "band_edges_from_the_vacuum_eV": {"r²SCAN+rVV10": {"highest_filled": -5.07, "lowest_empty": -2.96}, "HSE06-D3(BJ)": {"highest_filled": -5.29, "lowest_empty": -2.56}}, "dipole_e_Å": 0.34, "other_bonds_since_the_reactants": "N5–In114 parted"}, {"state": "the leaving gas", "is": "a molecule of CH₄", "lengths_Å": {"C115–H113": 1.09}, "bonded_neighbours_Å": {"H113": "C115 1.09", "C115": "H117 1.09, H113 1.09, H118 1.09, H116 1.09"}, "bader_charges_e": {"H113": -0.01, "C115": 0.02}, "homo_lumo_gap_eV": {"r²SCAN+rVV10": 9.74, "HSE06-D3(BJ)": 10.18}}]}, "structures": {"about": "Positions in Å of the reacting groups and the atoms that hold them, with the vacuum along +z. The slab is periodic in its plane, so two bonded atoms may be printed a cell apart. The minima and saddles are r²SCAN+rVV10's.", "the path's start": "Ga2 4.80 2.56 14.03; N5 1.66 4.54 13.93; N6 4.66 4.50 13.96; N22 3.21 1.93 12.99; N23 6.34 1.92 12.98; H113 4.90 2.00 15.46; In114 3.21 4.83 15.72; C115 2.67 3.09 16.89; H116 2.52 2.21 16.26; H117 3.46 2.83 17.60; H118 1.75 3.31 17.42; C119 3.36 6.89 16.38", "the saddle": "Ga2 4.82 2.47 14.26; N5 1.69 4.52 13.95; N6 4.65 4.56 13.95; N22 3.21 1.93 12.98; N23 6.34 1.92 13.00; H113 3.75 2.70 15.88; In114 3.27 4.86 15.58; C115 2.78 2.79 16.81; H116 2.34 1.83 16.50; H117 3.37 2.64 17.71; H118 1.92 3.43 17.08; C119 3.02 6.44 17.01", "the path's end": "Ga2 4.74 2.60 13.90; N5 1.63 4.50 13.93; N6 4.75 4.54 13.85; N22 3.18 1.90 12.97; N23 6.33 1.91 13.02; H113 1.32 1.29 15.86; In114 4.12 3.99 15.97; C115 0.50 1.80 16.38; H116 -0.42 1.26 16.15; H117 0.69 1.75 17.45; H118 0.41 2.85 16.09; C119 3.68 5.81 17.07"}, "notes_on_the_results": {"doubts": ["As relaxed, the surface differs from the surface as it was built and described: it has gained 1 N–In bond."]}, "run_times": ["relaxations with the learned potential PET-MAD and D3(BJ) (122 atoms): 255 s on 8 vCPUs (AMD EPYC).", "search for the step's paths with the learned potential PET-MAD and D3(BJ) (122 atoms): 4,818 s on 16 vCPUs (AMD EPYC).", "r²SCAN+rVV10 relaxation in our DFT code, with the learned potential PET-MAD choosing the steps, 3 runs (117 to 122 atoms): 103 to 685 s each on 16 vCPUs (AMD EPYC).", "r²SCAN+rVV10 single point in our DFT code, with a search for lower electronic states, 7 runs (117 to 122 atoms): 136 to 357 s each on 16 vCPUs (AMD EPYC, Intel Xeon).", "r²SCAN+rVV10 search for saddles and their ends in our DFT code, with the learned potential PET-MAD choosing the steps (122 atoms): 2,927 s on 16 vCPUs (Intel Xeon).", "search for the lowest product with the learned potential PET-MAD and D3(BJ) (122 atoms): 254 s on 16 vCPUs (Intel Xeon).", "r²SCAN+rVV10 relaxation of a molecule in our DFT code, with the learned potential PET-MAD choosing the steps (5 atoms): 57 s on 8 vCPUs (Intel Xeon).", "r²SCAN+rVV10 single point of a molecule in our DFT code, with a search for lower electronic states (5 atoms): 32 s on 8 vCPUs (AMD EPYC 9755).", "rev-vdW-DF2 single point in our DFT code, with a search for lower electronic states, 2 runs (117 to 122 atoms): 126 to 208 s each on 16 vCPUs (AMD EPYC, Intel Xeon).", "RPBE single point in our DFT code, with a search for lower electronic states, 2 runs (117 to 122 atoms): 84 to 101 s each on 16 vCPUs (AMD EPYC).", "HSE06-D3(BJ) single point in our DFT code, with a search for lower electronic states, 2 runs (117 to 122 atoms): 26 to 28 s each on one H100.", "ωB97M-V single point in our DFT code, with a search for lower electronic states (117 atoms): 75 s on one H100.", "rev-vdW-DF2 single point of a molecule in our DFT code, with a search for lower electronic states (5 atoms): 31 s on 8 vCPUs (Intel Xeon).", "RPBE single point of a molecule in our DFT code, with a search for lower electronic states (5 atoms): 22 s on 8 vCPUs (Intel Xeon).", "HSE06-D3(BJ) single point of a molecule in our DFT code, with a search for lower electronic states (5 atoms): 35 s on 8 vCPUs (Intel Xeon).", "rev-vdW-DF2 single points on 3 structures in our DFT code, with a search for lower electronic states (122 atoms): 272 s on 16 vCPUs (AMD EPYC).", "RPBE single points on 3 structures in our DFT code, with a search for lower electronic states (122 atoms): 358 s on 16 vCPUs (AMD EPYC).", "HSE06-D3(BJ) single points on 3 structures in our DFT code, with a search for lower electronic states (122 atoms): 95 s on one H100.", "r²SCAN+rVV10 force constants by finite differences in our DFT code, 4 runs (117 to 122 atoms): 1,249 to 5,524 s each on 16 vCPUs (AMD EPYC, Intel Xeon, Intel Xeon 6975P-C).", "r²SCAN+rVV10 force constants by finite differences in our DFT code (5 atoms): 76 s on 8 vCPUs (AMD EPYC 9755)."]}